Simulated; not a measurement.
{"formula": "Mg2IrSn2", "space_group": "C2/m", "property": "relaxed structure and formation energy", "method": {"name": "r²SCAN", "program": "dft", "known_error": "On alloys and other crystals with few anions or none in our tests, it missed measured formation enthalpies by 0.05 eV per atom and volumes by 1.5% on average. Its competing phases and elements may have used any of our builds. Put on one zero, their energies agreed within 0.13 meV per atom in nine of ten, but about one magnetic run in fifty ended in another state."}, "notes": ["The values with spin–orbit coupling rest on a further run, with no atom moved. All the others leave it out.", "The hull is built from a list of measured and predicted phases of these elements, in the same method. Most of those were relaxed by a learned potential and then loosely by DFT, which in a few left the potential's cell as it was.", "In our tests the cohesive energies of 22 transition metals missed by 0.4 eV per atom on average, and a compound carries its elements' errors in proportion.", "The states at the Fermi level are averaged over about 0.1 eV.", "A label such as Mg1 counts that element's sites, in the structure's order.", "The formation energy is relative to hcp Mg, fcc Ir and grey Sn.", "Our list of phases has no other structure of this formula, so none was compared.", "r²SCAN puts grey tin, the reference for Sn, about 0.1 eV per atom too far below white tin, the metal (against the real difference in Mehl et al., arXiv:2010.07168). So a metal's formation energy can be about 0.1 eV too high for each Sn atom, as our fit to measured intermetallics also finds, with a wide scatter. That changes its energy above the hull only where elemental Sn is a competing phase."], "caution": "Some of these results are doubtful; see the notes after them.", "values": {"formation_energy_eV_per_atom": -0.289, "energy_above_hull_meV_per_atom": 73, "cohesive_energy_eV_per_atom": 3.7, "band_gap_eV": 0.0, "states_at_fermi_level_per_eV_per_atom": 0.36, "unenhanced_sommerfeld_coefficient_mJ_per_K2_per_mol_of_atoms": 0.85, "density_g_per_cm3": 7.36, "volume_Å3_per_atom": 21.58, "magnetic_order": "none", "formation_energy_with_spin_orbit_eV_per_atom": -0.281, "band_gap_with_spin_orbit_eV": 0.0, "states_at_fermi_level_with_spin_orbit_per_eV_per_atom": 0.37, "dimensions_of_bonding": 3, "is_polar": false, "nearest_neighbours_Å": {"Ir–Sn": 2.65, "Mg–Ir": 2.79}, "neighbours": {"Mg1": "3 Ir (1 at 2.82 and 2 at 2.97 Å), 7 Sn at 3.03 to 3.37 Å and 3 Mg (1 at 3.24 and 2 at 3.42 Å)", "Mg2": "2 Ir at 2.79 Å, 6 Sn at 2.85 to 3.46 Å and 3 Mg (1 at 3.24 and 2 at 3.42 Å)", "Ir": "4 Sn (2 at 2.65, 1 at 2.69 and 1 at 2.74 Å) and 5 Mg (2 at 2.79, 1 at 2.82 and 2 at 2.97 Å)", "Sn1": "3 Ir (2 at 2.65 and 1 at 2.74 Å), 3 Sn (1 at 2.93 and 2 at 3.16 Å) and 6 Mg at 3.19 to 3.37 Å", "Sn2": "1 Ir at 2.69 Å, 7 Mg (5 at 2.85 to 3.03 and 2 at 3.46 Å) and 1 Sn at 2.86 Å"}, "lowest_mixture_of_other_formulas": [{"formula": "Mg2IrSn", "space_group": "P6_3/mmc", "share_of_atoms": 0.8, "formation_energy_eV_per_atom": -0.452, "structure_is_from": "OQMD"}, {"formula": "Sn", "share_of_atoms": 0.2}], "energy_above_that_mixture_meV_per_atom": 73}, "structure": {"cell": {"a": 9.914, "b": 4.122, "c": 11.347, "beta": 111.45}, "sites": [["Mg", "4i", 0.0229, 0, 0.1904], ["Mg", "4i", 0.1921, 0, 0.6522], ["Ir", "4i", 0.3029, 0, 0.1809], ["Sn", "4i", 0.3412, 0, 0.9539], ["Sn", "4i", 0.4575, 0, 0.6077]], "relaxed_in": "r²SCAN", "before_relaxation": {"source": "a guess, made by putting other elements into a known structure and scaling its cell", "space_group": "C2/m", "cell": {"a": 10.244, "b": 4.32, "c": 10.698, "beta": 114.71}, "sites": [["Mg", "4i", 0.0034, 0, 0.1795], ["Mg", "4i", 0.1906, 0, 0.6201], ["Ir", "4i", 0.285, 0, 0.1697], ["Sn", "4i", 0.3516, 0, 0.9501], ["Sn", "4i", 0.4702, 0, 0.6104]]}}, "notes_on_the_results": {"notes": ["DFT reaches this structure both by itself and after a learned potential has taken the relaxation's first steps. No distortion of lower symmetry was looked for, except any that an order of spins or orbitals brings, so the crystal may be unstable against one.", "In a separate calculation of its elastic constants at 0 K, a strain lowered the structure's energy, so it came out mechanically unstable. These values are for it undistorted.", "No lower state came from starting with parallel or opposed spins."]}, "run_times": {"relaxation_and_ground_state": ["The learned potential PET-MAD, first guess at the structure, which DFT may not use (10 atoms): 9 s on 4 vCPUs (AMD EPYC).", "r²SCAN single point, 5 runs (10 atoms): from 8 s (144 k-points, light settings) to 14 s (48 k-points, spin-polarised) on 4 vCPUs (AMD EPYC), summing to 57 s.", "r²SCAN single point, 8 runs: from 8 s (10 atoms, 144 k-points, spin-polarised, light settings) to 15 s (20 atoms, 96 k-points, spin-polarised, light settings) on 16 vCPUs (AMD EPYC), summing to 99 s.", "r²SCAN relaxation, 3 runs (10 atoms): from 7 s (100 k-points, 2 steps) to 15 s (189 k-points, 7 steps) on 16 vCPUs (AMD EPYC), summing to 32 s.", "r²SCAN single point with band energies (10 atoms, 240 k-points, bands at 282 k-points): 14 s on 16 vCPUs (AMD EPYC).", "r²SCAN single point with density of states (10 atoms, 108 k-points, 864-point k-mesh for the density of states): 18 s on 16 vCPUs (AMD EPYC).", "r²SCAN+SOC single point with density of states (10 atoms, 108 k-points, 864-point k-mesh for the density of states): 47 s on 16 vCPUs (AMD EPYC).", "Together these used 60 vCPU-minutes."]}}